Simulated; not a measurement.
{"formula": "LiGdCr2O8", "space_group": "I-4m2", "property": "orbital make-up of the electronic states", "method": {"name": "r²SCAN, with Löwdin's projections of the states", "program": "our DFT code", "known_error": "In our tests on 61 crystals, our DFT code and VASP agreed within 0.05 eV on a centre and 1 point on a share nine times in ten, but another choice of orbitals often changes a share by 10 to 60% of itself, and typically moves a centre by 0.1 eV, or by 0.3 for an early metal's d and 0.7 for a metal's p."}, "notes": ["Our DFT code projects the states on free atoms' orbitals, made orthogonal by Löwdin's method, and our own script averages over energy, so counts and shares are approximate.", "A shell's centre is the mean energy of the middle 80% of its filled states, over all its element's atoms, and its marks are the means around their 10% and 90% points. Its count includes its share of the bonds, so a formally empty shell has one too.", "What a shell has below the lowest energy that is counted, as in the 2s bands of N, O and F, is left out, so its count can be short.", "r²SCAN puts Gd's filled 4f states about 3 eV too high, and its empty ones too low.", "Energies are from the valence-band top, and states are counted down to −12 eV. A shell may have gaps between its marks, so its centre is a mean and needn't be a level. Weight in a distant band can pull a mark far out, and the centre too.", "The shares of the highest filled and the lowest empty state are means over any states that are degenerate with them. Those within 0.3 eV can differ, since a flatter band nearby can outweigh that state.", "The rest of the states lies in shells that aren't named, such as most elements' outer s, or in no orbital, as between the atoms. Most metals' empty p shells aren't projected on, so their neighbours' counts and shares take in part of that weight.", "The d shell of Gd is wide enough to take in part of the neighbours' states, so its weight in the filled states can be too high.", "These states are calculated without spin–orbit coupling, which would split Gd 4f.", "The remaining notes are on the crystal's structure and ground state.", "The gap in r²SCAN is typically 20 to 30% too narrow, by our tests.", "r²SCAN can choose the wrong magnetic order, or give one to a crystal that really has none."], "caution": "The crystal's structure or ground state is in some doubt; see the notes after the results.", "values": {"filled_shells": {"Gd 5d": {"electrons_per_atom": 1.1, "centre_eV": -2.81, "lower_mark_eV": -4.3, "upper_mark_eV": -0.9}, "Gd 4f": {"electrons_per_atom": 7.1, "centre_eV": -2.03, "lower_mark_eV": -2.6, "upper_mark_eV": -1.5}, "Cr 3d": {"electrons_per_atom": 3.9, "centre_eV": -3.69, "lower_mark_eV": -4.4, "upper_mark_eV": -2.7}, "O 2p": {"electrons_per_atom": 4.7, "centre_eV": -2.07, "lower_mark_eV": -4.1, "upper_mark_eV": -0.4}}, "shares_within_0.3_eV_of_the_valence_band_top_percent": {"O 2p": 97, "Gd 4f": 1, "the rest": 1}, "shares_within_0.3_eV_of_the_conduction_band_bottom_percent": {"Cr 3d": 53, "O 2p": 28, "Gd 5d": 14, "the rest": 5}, "shares_of_the_highest_filled_state_percent": {"O 2p": 99, "the rest": 1}, "shares_of_the_lowest_empty_state_percent": {"Cr 3d": 54, "O 2p": 23, "Gd 5d": 19, "the rest": 4}, "other_spins_edge_below_the_valence_band_top_eV": 0.01, "other_spins_edge_above_the_conduction_band_bottom_eV": 0.08, "top_and_bottom_have_opposite_spins": false}, "structure": {"cell": {"a": 7.102, "c": 6.196}, "sites": [["Li", "2a", 0, 0, 0], ["Gd", "2c", 0, 0.5, 0.25], ["Cr", "2b", 0, 0, 0.5], ["Cr", "2d", 0, 0.5, 0.75], ["O", "8i", 0.1844, 0, 0.6577], ["O", "8i", 0.3182, 0, 0.0859]], "relaxed_in": "r²SCAN", "starting_structure": "a calculated one, made by putting other elements into a structure from the Materials Project or the Crystallography Open Database and relaxing it with the learned potential PET-OMat"}, "ground_state": {"method": "r²SCAN", "program": "our DFT code", "energy_above_hull_meV_per_atom": 3, "magnetic_order": "ferromagnetic", "kind_of_order_is_decided_in_this_method": false}, "notes_on_the_results": {"notes": ["The remaining notes are on the crystal's structure and ground state.", "The magnetic order is undecided, since the lowest states are too close to rank with confidence."]}, "run_times": {"this_property": ["Our DFT code, r²SCAN single point with density of states (12 atoms, 6×6×6 k-mesh, 12×12×12 k-mesh for the density of states, spin-polarised): 71 s on 16 vCPUs (Intel Xeon)."]}}